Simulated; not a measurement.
{"material": "amorphous Zn₆₁Ga₂₆W₁₃ oxide", "nominal_atomic_percent": {"Ga": 10.88, "O": 58.16, "W": 5.44, "Zn": 25.52}, "how_its_cells_were_made": "The learned potential PET-MAD-S 1.6 cooled 6 melts of about 101 atoms (starting temperature 2800 to 3300 K) at 61 to 72 K/ps, with its pressure corrected to DFT's, to 45% of their starting temperature, and then to 300 K in a few ps. VASP, in r²SCAN+rVV10 without spin, then relaxed each glass's atoms and volume at 0 K. Springs kept the hot anions from pairing. So fast a quench leaves more disorder than a real glass has, and the composition may really crystallise or unmix.", "cell": "Number 1 of 6. One cell's values scatter about the glass's.", "atoms_in_the_cell": {"Ga": 10, "O": 58, "W": 6, "Zn": 25}, "structure": {"method": "A learned potential's quench, last relaxed in r²SCAN+rVV10 by our DFT code.", "cubic_cell_side_angstrom": 10.809, "positions_angstrom": {"Ga": [[5.25, 10.06, 0.77], [1.7, 0.17, 4.28], [2.15, 0.56, 9.0], [0.33, 6.18, 2.43], [4.19, 7.92, 2.82], [10.36, 9.06, 2.22], [5.27, 4.91, 1.56], [8.22, 10.43, 10.14], [2.29, 10.18, 1.33], [0.72, 9.42, 6.98]], "O": [[9.26, 5.68, 5.43], [4.82, 3.4, 2.51], [7.67, 6.99, 3.51], [1.2, 9.55, 5.24], [3.52, 0.58, 4.18], [5.56, 8.5, 1.69], [6.92, 10.75, 0.57], [8.08, 7.89, 6.4], [3.87, 0.28, 1.38], [2.21, 9.83, 7.98], [0.15, 7.6, 1.03], [10.01, 6.63, 8.88], [3.74, 3.8, 8.47], [6.01, 0.64, 3.26], [7.22, 9.94, 8.64], [3.26, 6.25, 7.18], [6.93, 5.48, 1.25], [10.56, 7.6, 3.51], [1.0, 4.62, 9.27], [8.78, 9.62, 2.99], [7.96, 2.19, 1.93], [9.91, 3.41, 4.09], [1.5, 10.65, 10.56], [4.32, 6.08, 2.64], [9.7, 9.8, 0.3], [4.84, 9.48, 9.79], [5.58, 6.54, 5.49], [10.78, 2.6, 0.78], [8.25, 4.14, 9.72], [9.54, 5.19, 2.3], [9.0, 1.25, 9.74], [2.04, 2.95, 3.23], [1.08, 5.24, 3.97], [6.0, 6.55, 8.72], [4.8, 10.69, 6.57], [1.71, 5.38, 1.41], [3.86, 1.22, 9.15], [2.69, 7.04, 9.58], [7.07, 10.17, 5.35], [0.93, 10.44, 2.57], [4.86, 9.03, 4.24], [2.92, 2.7, 0.39], [7.27, 4.24, 4.03], [0.98, 1.79, 8.4], [2.95, 7.29, 4.46], [9.98, 10.2, 7.5], [0.89, 1.61, 5.06], [5.82, 2.45, 10.73], [0.67, 7.52, 6.83], [6.29, 1.97, 8.18], [1.03, 3.99, 6.31], [3.64, 4.45, 5.01], [8.74, 2.19, 6.75], [6.94, 4.5, 6.93], [2.79, 8.45, 1.72], [6.14, 2.07, 5.36], [4.55, 4.76, 10.64], [7.8, 7.67, 10.6]], "W": [[3.87, 6.11, 5.51], [4.26, 2.89, 10.03], [8.53, 5.43, 3.85], [7.04, 2.74, 6.77], [5.3, 10.65, 4.83], [0.83, 3.41, 4.63]], "Zn": [[1.07, 7.59, 4.88], [9.94, 4.67, 9.39], [8.06, 8.65, 4.5], [7.76, 0.27, 2.33], [1.22, 6.43, 8.41], [9.64, 3.05, 2.17], [3.68, 1.85, 2.6], [6.4, 8.3, 9.39], [1.31, 3.84, 0.29], [5.43, 0.16, 8.38], [2.92, 4.71, 2.97], [9.96, 1.31, 7.98], [1.87, 3.45, 7.94], [8.16, 9.79, 6.96], [10.64, 0.84, 0.11], [6.84, 6.46, 6.95], [4.19, 5.79, 8.96], [7.24, 5.69, 10.12], [9.63, 6.93, 6.99], [2.1, 7.07, 0.56], [7.13, 7.41, 1.6], [9.73, 7.87, 10.35], [3.27, 8.73, 9.06], [7.81, 2.56, 10.74], [6.46, 2.61, 3.23]]}}, "density": {"method": "The volume that VASP's r²SCAN+rVV10 gave after the learned potential's quench.", "known_error": "It was 4% from the measured density (root mean square) in 45 oxide glasses and dense films.", "g_per_cm3": 5.74}, "thermal_conductivity": {"method": "Calculated by the harmonic theory of Allen and Feldman, in r²SCAN+rVV10 without spin, by our plane-wave PAW DFT code. That relaxed the cell's atoms again at its volume, to 0.003 eV/Å, and found its force constants by perturbation theory, at 500 eV and Γ. They were interpolated to 4×4×4 wavevectors, with the long-ranged forces of the Born charges. A mode's diffusivity sums its couplings to the others by the heat flux, and we gave that sum's delta function a Gaussian's standard deviation of 0.98 meV, which is four spacings of the lower half of the modes. The modes have Bose–Einstein statistics, and the structure is frozen at every temperature. Anharmonicity, the long free paths of sound waves, any electrons' heat and a film's interfaces are left out.", "known_error": "It usually reads low, and it failed its check on films. For about 55 bulk oxide glasses at room temperature, it gave a median 0.8 of the measured value, and 0.65 to 1.1 for eight in ten. About a quarter of those were measured as diffusivities, which we multiplied by our own heat capacities. For 19 oxide and nitride films the median was 0.8 too, but that range was 0.5 to 1.6, and it predicted the changes between one laboratory's films no better than assuming none. In–Zn and In–Ga–Zn oxides read 0.45 to 0.75, and no oxide of Hf or Zr could be checked. Other temperatures are nearly unchecked, and the cold values can be much lower still, as Si₃N₄'s was at 100 K.", "at_300_k_w_per_m_k": 0.671, "along_x_y_and_z_at_300_k_w_per_m_k": [0.67, 0.704, 0.638], "by_temperature_w_per_m_k": {"100 K": 0.414, "150 K": 0.523, "200 K": 0.592, "250 K": 0.638, "300 K": 0.671, "400 K": 0.71, "500 K": 0.732, "600 K": 0.745}}, "dielectric_response": {"method": "Perturbation theory in r²SCAN+rVV10 by our DFT code, on a shifted 2×2×2 mesh, with the ions' part from the harmonic modes at Γ. One soft mode can dominate that part in a cell.", "known_error": "These weren't themselves checked against measurements. In 356 oxide cells both constants were a median 2% above those of a method in VASP, whose static constant erred by about 25% against measured oxides. That one was 1.6 to 1.8 times too high for five of nine films with much La or Zr, and only 0.4 to 0.6 of the four highest measured constants, those of Nb₂O₅, SrTa₂O₆, LaLuO₃ and a bismuth borate.", "electronic_dielectric_constant": 3.82, "static_dielectric_constant": 12.1, "mean_born_charges_e": {"Ga": 2.95, "O": -1.96, "W": 5.02, "Zn": 2.17}}, "run_times": ["r²SCAN+rVV10 relaxation, perturbation theory with a field and Allen–Feldman sums in our DFT code (99 atoms): 555 s on 16 vCPUs (AMD EPYC)."]}